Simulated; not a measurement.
{"formula": "Cs3NaIrO6", "space_group": "R-3c", "property": "relaxed structure and formation energy", "method": {"name": "r²SCAN", "program": "Our DFT code, and our DFT code for spin–orbit coupling, in r²SCAN's locally collinear form", "known_error": "On oxides and halides in our tests, it missed measured formation enthalpies by 0.07 eV per atom and volumes by 1% on average. Its competing phases and elements may have used any of our builds. Put on one zero, their energies agreed within 0.13 meV per atom in nine of ten, but about one magnetic run in fifty ended in another state."}, "notes": ["A learned potential took the relaxation's first steps, and DFT finished it. No distortion of lower symmetry was looked for, except any that an order of spins or orbitals brings, so the crystal may be unstable against one.", "The values with spin–orbit coupling rest on a further run, with no atom moved and the spins started along c. All the others leave it out. In our tests on six compounds, our DFT code and VASP differed by 0.01 eV per atom on average in the coupling's effect on the formation energy.", "The hull is built from a list of measured and predicted phases of these elements, in the same method. Most of those were relaxed by a learned potential and then loosely by DFT, which in a few left the potential's cell as it was.", "In our tests the cohesive energies of 22 transition metals missed by 0.4 eV per atom on average, and a compound carries its elements' errors in proportion.", "The formation energy is relative to bcc Cs, bcc Na, fcc Ir and O₂ molecules.", "Our list of phases has no other structure of this formula, so none was compared.", "The magnetic orders were compared without spin–orbit coupling, which is strong on Ir, and can change which is lowest.", "r²SCAN can choose the wrong magnetic order, or give one to a crystal that really has none."], "caution": "Some of these results are doubtful; see the notes after them.", "structure": {"cell": {"a": 11.167, "c": 11.965}, "sites": [["Cs", "18e", 0.355, 0, 0.25], ["Na", "6a", 0, 0, 0.25], ["Ir", "6b", 0, 0, 0], ["O", "36f", 0.013, 0.1423, 0.4081]], "relaxed_in": "r²SCAN", "before_relaxation": {"source": "a guess, made by putting other elements into another crystal's structure, and relaxing or resizing it with learned potentials", "space_group": "R-3c", "cell": {"a": 11.175, "c": 11.903}, "sites": [["Cs", "18e", 0.3558, 0, 0.25], ["Na", "6a", 0, 0, 0.25], ["Ir", "6b", 0, 0, 0], ["O", "36f", 0.0143, 0.1422, 0.4066]]}}, "values": {"formation_energy_eV_per_atom": -1.281, "energy_above_hull_meV_per_atom": 33, "cohesive_energy_eV_per_atom": 3.76, "band_gap_eV": 0.18, "gap_is_direct": false, "least_direct_gap_eV": 0.24, "density_g_per_cm3": 5.47, "volume_Å3_per_atom": 19.58, "magnetic_order": "antiferromagnetic", "kind_of_order_is_decided_in_this_method": true, "net_moment_μB_per_formula_unit": 0.0, "formation_energy_with_spin_orbit_eV_per_atom": -1.291, "band_gap_with_spin_orbit_eV": 0.16, "dimensions_of_bonding": 3, "is_polar": false, "nearest_neighbours_Å": {"Ir–O": 1.88, "Na–O": 2.43, "Cs–O": 2.96}, "neighbours": {"Cs": "8 O (2 at 2.96, 4 at 3.10 and 2 at 3.18 Å)", "Na": "6 O at 2.43 Å", "Ir": "6 O at 1.88 Å [IrO₆ octahedron]", "O": "1 Ir at 1.88 Å, 1 Na at 2.43 Å and 4 Cs (1 at 2.96, 2 at 3.10 and 1 at 3.18 Å)"}, "shortest_distances_of_other_pairs_Å": {"Na–Ir": 2.99, "Cs–Ir": 3.74, "Cs–Na": 3.96}, "lowest_mixture_of_other_formulas": [{"formula": "Cs3IrO5", "space_group": "Cmcm", "share_of_atoms": 0.614, "formation_energy_eV_per_atom": -1.322, "structure_is_from": "our own calculations"}, {"formula": "Na4IrO5", "space_group": "P-1", "share_of_atoms": 0.227, "formation_energy_eV_per_atom": -1.471, "structure_is_by_analogy": true}, {"formula": "Cs4(O2)3", "space_group": "I-43d", "share_of_atoms": 0.114, "formation_energy_eV_per_atom": -1.026, "structure_is_from": "the Materials Project"}, {"formula": "Cs2O2", "space_group": "Immm", "share_of_atoms": 0.045, "formation_energy_eV_per_atom": -1.144, "structure_is_from": "the Materials Project"}], "energy_above_that_mixture_meV_per_atom": 33}, "notes_on_the_results": {"notes": ["Through its 6 O, Na shares faces with 2 Ir. Through its 6 O, Ir shares faces with 2 Na. That count leaves out Cs.", "The relaxed crystal is itself among the listed phases, one built by analogy with a form of K₃NaIrO₆.", "The band gap is indirect, from the zone-boundary point k = (0, 1, 0.5) to the zone-boundary point k = (0.5, 0.5, 0). The least direct gap lies at a point near k = (0, 0.27, 0.7). Here k is in the reciprocal axes of the conventional cell.", "Spin–orbit coupling changes the gap by at most a third, and on average narrows the direct gaps by under a third of the least one, so the bands are taken not to be inverted by it.", "Without a U, the gap in r²SCAN of a compound with moments on an open d shell can be several times too narrow.", "Spin–orbit coupling takes its largest spin moment from 0.34 to 0.22 μB.", "The two runs' gaps are 0.16 eV with the coupling and 0.19 eV without it. The gap with the coupling is given as it stands, so its difference from the ground state's own gap includes the change of PAW data.", "With spin–orbit coupling, Ir's spin density can point many ways within each atom, and r²SCAN has no unique form for that. The run with it takes the locally collinear form, which follows the spin's direction at each point. The gap and Ir's spin can depend strongly on that choice, and on the code. The projected form, which is our DFT code's default and takes only the spin along one axis, tends to give narrower gaps, and the multicollinear form wider ones. None is known to be the most accurate. We haven't tested this form's energies or densities of states against another code."]}, "run_times": {"relaxation_and_ground_state": ["The learned potential PET-MAD, first guess at the structure, which DFT may not use (22 atoms): 12 s on 4 vCPUs (AMD EPYC).", "Our DFT code, r²SCAN single point, 3 runs (22 atoms): from 10 s (54 k-points, light settings) to 24 s (3×3×3 k-mesh, spin-polarised) on 4 vCPUs (Intel Xeon), summing to 53 s.", "Our DFT code, r²SCAN single point, 9 runs (spin-polarised): from 10 s (22 atoms, 54 k-points, light settings) to 42 s (44 atoms, 32 k-points, light settings) on 16 vCPUs (Intel Xeon), summing to 3.6 min.", "Our DFT code, r²SCAN relaxation, 3 runs (22 atoms, spin-polarised): from 41 s (100 k-points, 6 steps) to 63 s (240 k-points, 2 steps) on 16 vCPUs, summing to 2.6 min.", "Our DFT code, r²SCAN single point with band energies, 2 runs (22 atoms, 5×5×5 k-mesh, spin-polarised): 39 s (bands at 47 k-points) and 40 s (bands at 72 k-points) on 16 vCPUs (Intel Xeon).", "Our DFT code, r²SCAN single point with band energies (22 atoms, 54 k-points, bands at 11 k-points, spin-polarised): 35 s on 16 vCPUs (Intel Xeon).", "Our DFT code, r²SCAN+SOC single point with band energies (22 atoms, 54 k-points, bands at 11 k-points, with a search for the band edges over many further k-points): 73 s on 16 vCPUs (Intel Xeon).", "Together these used 2.5 vCPU-hours."]}}